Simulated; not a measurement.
{"formula": "CsSnI3", "space_group": "P4/mbm", "property": "electric field gradients and quadrupole couplings", "method": {"name": "r²SCAN+rVV10", "program": "dft", "known_error": "In our tests on 74 crystals, 83 quadrupole couplings of various elements lay typically 10% from the measured ones, and within 25% four times in five, though small ones can be far off."}, "notes": ["The gradients are for atoms at rest. Vzz is the tensor's principal value of largest size. A coupling is the size of eQVzz/h, for the isotope's tabulated quadrupole moment Q (Stone, IAEA, INDC(NDS)-0833, 2021). A site's number counts its element's sites in the structure's order.", "Spin–orbit coupling is left out, which can move the gradients at and beside Sn and I. In our tests it moved some heavy elements' by next to nothing, and Bi's in Bi₂Se₃ by over half.", "The remaining notes are on the crystal's structure and ground state.", "A real form can lie above another if it is made at high pressure or temperature. DFT can also misrank two forms, as r²SCAN puts rutile above anatase, and hcp Co above bcc.", "The ground state's two gaps alone don't show whether spin–orbit coupling has inverted the bands.", "With spin–orbit coupling a gap in r²SCAN+rVV10 is usually too narrow, unless the bands are inverted, so it needn't be nearer the real one than the gap without."], "caution": "The crystal's structure or ground state is in some doubt; see the notes after the results.", "values": {"sites": {"Cs": {"Vzz_1e21_V_per_m2": 4.52, "asymmetry": 0.43, "isotope": "133Cs", "quadrupole_coupling_size_MHz": 0.375, "highest_NQR_line_MHz": 0.079}, "Sn": {"Vzz_1e21_V_per_m2": 0.45, "asymmetry": 0.0}, "I1": {"Vzz_1e21_V_per_m2": 38.9, "asymmetry": 0.0, "Vzz_axis": "along c (towards a neighbouring Sn)", "isotope": "127I", "quadrupole_coupling_size_MHz": 647, "highest_NQR_line_MHz": 194}, "I2": {"Vzz_1e21_V_per_m2": 36.6, "asymmetry": 0.02, "Vzz_axis": "at right angles to c", "isotope": "127I", "quadrupole_coupling_size_MHz": 608, "highest_NQR_line_MHz": 182}}}, "structure": {"cell": {"a": 8.567, "c": 6.254}, "sites": [["Cs", "2c", 0, 0.5, 0.5], ["Sn", "2a", 0, 0, 0], ["I", "2b", 0, 0, 0.5], ["I", "4g", 0.1946, 0.6946, 0]], "relaxed_in": "r²SCAN+rVV10", "starting_structure": "a measured one from the Crystallography Open Database"}, "ground_state": {"method": "r²SCAN+rVV10", "program": "dft", "energy_above_hull_meV_per_atom": 20, "magnetic_order": "none"}, "notes_on_the_results": {"notes": ["By Löwdin's projections, I1's p orbital along the axis of Vzz holds 1.56 electrons, and the two across it 1.88 each on average; I2's p orbital along the axis of Vzz holds 1.57 electrons, and the two across it 1.86 each on average. These counts move charge from anions to cations, so they compare only between sites with like neighbours, and to about 0.03 electron. In our tests such counts followed large changes of a gradient, but not always those of about 10%.", "The remaining notes are on the crystal's structure and ground state.", "The crystal lies 20 meV per atom above another structure of this formula, a measured one (COD 4117956) in space group Pnma.", "In r²SCAN+rVV10, a gap as narrow as this crystal's is often half the real one, or less."]}, "run_times": {"this_property": ["r²SCAN+rVV10 single point with electric field gradients (10 atoms, 90 k-points): 14 s on 4 vCPUs (AMD EPYC).", "r²SCAN+rVV10 single point (10 atoms, 90 k-points): 18 s on 4 vCPUs (AMD EPYC).", "Together these used 2.1 vCPU-minutes."]}}